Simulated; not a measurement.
{"formula": "Ba2ZnSnSe5", "space_group": "Cmc2_1", "property": "spin–orbit splittings at the band edges", "method": {"name": "r²SCAN with spin–orbit coupling", "program": "dft", "known_error": "In our tests on 11 semiconductors with no atom heavier than tellurium, r²SCAN's split-off energies were typically 5% under the measured ones (in Carrier and Wei, arXiv:cond-mat/0403409), while its gaps are usually too narrow, and its spin splittings have had only one test against measurement (Sakano et al., arXiv:1205.3005)."}, "notes": ["The bands, and so the gap, were made self-consistent with spin–orbit coupling, with no atom moved.", "Coordinates of k are in the reciprocal axes of the conventional cell."], "caution": "Some of these results are doubtful; see the notes after them.", "values": {"r²SCAN_gap_without_the_coupling_eV": 0.31, "r²SCAN_gap_with_the_coupling_eV": 0.26, "valence_top_at": "near k = (0, 0.08, 0)", "conduction_bottom_at": "Γ", "valence_spin_splitting_meV": 7, "valence_spin_splitting_coefficient_α_eV_Å": 0.14, "conduction_spin_splitting_meV": 0, "conduction_spin_splitting_coefficient_α_eV_Å": 0.13}, "structure": {"cell": {"a": 4.193, "b": 18.871, "c": 12.931}, "sites": [["Ba", "4a", 0, 0.1116, 0], ["Ba", "4a", 0, 0.1261, 0.3857], ["Zn", "4a", 0, 0.4348, 0.2581], ["Sn", "4a", 0, 0.2134, 0.6723], ["Se", "4a", 0, 0.0699, 0.6553], ["Se", "4a", 0, 0.2823, 0.0326], ["Se", "4a", 0, 0.3029, 0.3182], ["Se", "4a", 0, 0.3516, 0.6908], ["Se", "4a", 0, 0.501, 0.4144]], "relaxed_in": "r²SCAN+rVV10", "starting_structure": "a calculated one from the Alexandria database"}, "ground_state": {"method": "r²SCAN+rVV10", "program": "dft", "energy_above_hull_meV_per_atom": 52, "magnetic_order": "none"}, "notes_on_the_results": {"notes": ["r²SCAN's gap with the coupling, 0.26 eV, is well under HSE06's with spin–orbit coupling, 0.64, which can make the spin splittings many times too large.", "Without the coupling, the valence edge at Γ has three levels within 381 meV. With it, the second pair of levels there lies 180 meV lower than the first, and the third 509 meV lower. The closest fit to one threefold level has a split-off energy of 301 meV. That doesn't count as a value, since levels so far apart may be unrelated, and fit by chance.", "Without the coupling, the conduction edge isn't a threefold level that lies clear of the other bands, so it gets no split-off energy.", "Spins at the valence edge: the band's two branches lie 6.8 meV apart. The edge lies 0.028 Å⁻¹ from Γ, where time reversal makes them meet, and 1.2 meV higher than the band there. Near Γ they part by 2αk, with a linear coefficient α of 0.14 eV Å across [0 0 1] and next to nothing along it. The spins circle round the point at right angles to k, in Rashba's pattern. Their component along any one axis makes up at most 67% of their squared length, with each direction of k weighted by its splitting squared. But the spin–orbit field that splits the branches keeps less to one axis than the spins do, since they follow it more fully along some axes than along others. The field's share, which is the largest α² over the sum of α² along α's three principal axes, is 50%, and counts as the overall share. Rashba's pattern makes up 97% of the spins' squared length, with the same weights.", "Spins at the conduction edge: the band's two branches lie within 1 meV of each other. Near Γ they part by 2αk, with a linear coefficient α of 0.13 eV Å along [1 0 0], 0.11 along [0 1 0], and next to nothing at right angles to both. The spins circle round the point at right angles to k, in Rashba's pattern. Their component along any one axis makes up at most 60% of their squared length, with each direction of k weighted by its splitting squared. Rashba's pattern makes up 99% of the spins' squared length, with the same weights.", "The remaining notes are on the crystal's structure and ground state.", "In r²SCAN+rVV10, a gap as narrow as this crystal's is often half the real one, or less."]}, "run_times": {"this_property": ["r²SCAN single point, 2 runs (18 atoms): 22 s (20 k-points) and 53 s (80 k-points) on 4 vCPUs (AMD EPYC).", "r²SCAN single point with band energies (18 atoms, 80 k-points, bands at 69 k-points): 40 s on 16 vCPUs (AMD EPYC).", "r²SCAN single point with band energies (18 atoms, 80 k-points, bands at 4 k-points): 48 s on 4 vCPUs (AMD EPYC).", "r²SCAN+SOC single point with band energies (18 atoms, 40 k-points, with a search for the band edges over many further k-points): 2.5 min on 16 vCPUs (AMD EPYC).", "Together these used 59 vCPU-minutes."]}}